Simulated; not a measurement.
{"formula": "Li(H2SO4)3(HSO4)", "space_group": "P1", "property": "band gap", "method": {"name": "HSE06, without phonons or spin–orbit coupling, but for the values that name the coupling", "program": "dft"}, "notes": ["HSE06's band edges were sought on its k-mesh, at points where the ground state's bands lie at or near their edges, and where its own levels pointed to a narrower gap. So a place that symmetry doesn't fix is usually taken from those bands, and is only rough.", "Coordinates of k are in the reciprocal axes of the conventional cell."], "values": {"band_gap_eV": 8.15, "gap_type": "indirect", "valence_top_at": "near k = (−0.09, 0.4, 0.06)", "conduction_bottom_at": "Γ", "least_direct_gap_eV": 8.2, "least_direct_gap_at": "Γ", "band_gap_with_spin_orbit_eV": 8.15}, "structure": {"cell": {"a": 4.848, "b": 7.224, "c": 8.19, "alpha": 82.64, "beta": 85.77, "gamma": 80.9}, "sites": [["Li", "1a", -0.0006, -0.0024, -0.0063], ["H", "1a", 0.1095, 0.4779, 0.8189], ["H", "1a", 0.3135, 0.5705, 0.3283], ["H", "1a", 0.398, 0.9192, 0.7199], ["H", "1a", 0.5936, 0.0819, 0.2541], ["H", "1a", 0.6771, 0.4158, 0.6412], ["H", "1a", 0.8854, 0.5108, 0.1603], ["H", "1a", 0.985, 0.9802, 0.4895], ["S", "1a", 0.1887, 0.2212, 0.313], ["S", "1a", 0.4583, 0.2591, 0.8271], ["S", "1a", 0.5382, 0.7315, 0.1479], ["S", "1a", 0.7999, 0.7714, 0.6667], ["O", "1a", 0.1015, 0.1377, 0.4783], ["O", "1a", 0.101, 0.1317, 0.1823], ["O", "1a", 0.104, 0.4276, 0.2972], ["O", "1a", 0.2684, 0.4286, 0.8918], ["O", "1a", 0.303, 0.7709, 0.047], ["O", "1a", 0.2971, 0.1089, 0.819], ["O", "1a", 0.4498, 0.6627, 0.328], ["O", "1a", 0.5146, 0.1991, 0.303], ["O", "1a", 0.4766, 0.8006, 0.6712], ["O", "1a", 0.5405, 0.325, 0.6451], ["O", "1a", 0.6974, 0.882, 0.1593], ["O", "1a", 0.6964, 0.2216, 0.9253], ["O", "1a", 0.7311, 0.5636, 0.0832], ["O", "1a", 0.8812, 0.5669, 0.6802], ["O", "1a", 0.8937, 0.8506, 0.4962], ["O", "1a", 0.8929, 0.8652, 0.7918]], "relaxed_in": "r²SCAN+rVV10", "starting_structure": "a calculated one from the Materials Project"}, "ground_state": {"method": "r²SCAN+rVV10", "program": "dft", "energy_above_hull_meV_per_atom": 0, "band_gap_eV": 6.81, "magnetic_order": "none"}, "notes_on_the_results": {"notes": ["Spin–orbit coupling doesn't change the gap in r²SCAN on this structure, and so is taken not to change HSE06's."], "on_the_method": {"known_error": "In our tests on 19 crystals other than halides to which it gave over 6 eV, HSE06 missed the measured gap, mostly an edge of absorption, by 0.65 eV on average, and was usually too narrow."}}, "run_times": {"this_property": ["HSE06 single point with band energies (28 atoms, 24 k-points, bands at 5 k-points): 21 s on 16 vCPUs (AMD EPYC).", "r²SCAN single point, 2 runs (28 atoms): 8 s (40 k-points) and 20 s (144 k-points) on 16 vCPUs (Intel Xeon).", "r²SCAN single point with band energies, 2 runs (28 atoms, 40 k-points): 10 s (bands at 22 k-points) and 39 s (bands at 132 k-points) on 16 vCPUs (Intel Xeon).", "r²SCAN+SOC single point with band energies (28 atoms, 40 k-points, with a search for the band edges over many further k-points): 1.8 min on 16 vCPUs (Intel Xeon).", "Together these used 55 vCPU-minutes.", "Of these, the runs added for a study of the band edges with spin–orbit coupling (methods run: r²SCAN, r²SCAN+SOC) used 50 vCPU-minutes.", "A calculation may also rest on runs that weren't added for it."]}}